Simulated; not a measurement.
{"formula": "Sc2Ni2Zn", "space_group": "C2/c", "property": "electric field gradients and quadrupole couplings", "method": {"name": "r²SCAN", "program": "our DFT code", "known_error": "In our tests on 74 crystals, 83 quadrupole couplings of various elements lay typically 10% from the measured ones, and within 25% four times in five, though small ones can be far off."}, "notes": ["The gradients are for atoms at rest. Vzz is the tensor's principal value of largest size. A coupling is the size of eQVzz/h, for the isotope's tabulated quadrupole moment Q (Stone, IAEA, INDC(NDS)-0833, 2021).", "The gradient at Ni is less sure than the known error says. In our repeats of gradients over 0.3 × 10²¹ V/m² that passed our other checks, our DFT code's and VASP's sizes differed by over a quarter at 17 of 48 sites of Ni and 12 of 44 of Ir, against 4% of all others."], "caution": "Some of these results are doubtful; see the notes after them.", "values": {"sites": {"Sc": {"Vzz_1e21_V_per_m2": 2.0, "asymmetry": 0.43, "Vzz_axis": "at 55° to its shortest bond (to Ni)", "isotope": "45Sc", "quadrupole_coupling_size_MHz": 10.7, "highest_NQR_line_MHz": 2.24}, "Ni": {"Vzz_1e21_V_per_m2": 4.72, "asymmetry": 0.35, "isotope": "61Ni", "quadrupole_coupling_size_MHz": 18.5, "highest_NQR_line_MHz": 9.43}, "Zn": {"Vzz_1e21_V_per_m2": -4.89, "asymmetry": 0.26, "isotope": "67Zn", "quadrupole_coupling_size_MHz": 14.4, "highest_NQR_line_MHz": 4.27}}}, "structure": {"cell": {"a": 8.894, "b": 4.987, "c": 7.365, "beta": 106.04}, "sites": [["Sc", "8f", 0.1475, 0.1573, 0.1472], ["Ni", "8f", 0.1362, 0.3581, 0.5037], ["Zn", "4e", 0, 0.6683, 0.25]], "relaxed_in": "r²SCAN", "starting_structure": "a calculated one from the Alexandria database"}, "ground_state": {"method": "r²SCAN", "program": "our DFT code", "energy_above_hull_meV_per_atom": 23, "magnetic_order": "none"}, "notes_on_the_results": {"notes": ["At Ni and Zn, a coarser mesh of k-points may change the gradient by up to a quarter, or by 0.04 × 10²¹ V/m² where it is small.", "The remaining notes are on the crystal's structure and ground state.", "The crystal lies 23 meV per atom above another structure of this formula, one from OQMD in space group Immm."]}, "run_times": {"this_property": ["Our DFT code, r²SCAN single point with electric field gradients, 2 runs (10 atoms): 20 s (1,183 k-points) and 43 s (2,916 k-points) on 16 vCPUs (AMD EPYC)."]}}